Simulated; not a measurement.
{"title": "SiF₂ leaving (*Si)SiF₃, on Si₀.₅Ge₀.₅(100)-(2×1), with one F on each dimer atom (after 2 F₂), at site 2", "sort": "elimination of a divalent product", "process": "chemical etching, by neutral molecules or atoms in a vacuum, with no ions, light or solvent", "equation": "(*Si)SiF₃ → *SiF + SiF₂(g)", "notation": "A star marks an atom that is bound to the rest of the solid, a dot a dangling bond, and (g) one molecule or atom in the gas.", "surface": "Si₀.₅Ge₀.₅(100)-(2×1), with one F on each dimer atom. It was made from the H-ended face, with F in place of each H. The surface had already been through (*Ge)(*GeF)(*Si)SiF + F₂(g) → (*Ge)(*Si)SiF₂ + *GeF₂. Then came (*Ge)(*Si)SiF₂ + F₂(g) → (*Si)SiF₃ + *GeF. Each earlier step gave the lowest such product that a search found, whatever its barrier.", "series": [{"series": "A surface atom hands back one end group and leaves with two (the atom's end groups: F₃; the atom's bonds to the solid: 1; the earlier steps: 2 × F₂; the group that moves: F)", "what_changes": "the surface and its site", "here": "Si₀.₅Ge₀.₅(100)-(2×1), with one F on each dimer atom; site 2; (*Si)SiF₃"}, {"series": "A surface atom hands back one end group and leaves with two (the surface: Si₀.₅Ge₀.₅(100)-(2×1), with one X on each dimer atom; the site: atom 49, (*Si)SiX₃; the atom's end groups: X₃; the atom's bonds to the solid: 1; the earlier steps: 2 × X₂; the group that moves: X)", "what_changes": "the halogen X", "here": "F"}], "method": {"slab": "The slab was cut from the bulk crystal, with 7 atomic layers and an H-capped back. The lowest 2 layers and their H are held. For this record DFT relaxed all but the 32 held atoms of the slab's 84 (Ge₂₈Si₂₈H₁₆F₁₂), in a periodic cell of 11.07 by 11.07 Å at 90° (1.22 nm²) that is 22.5 Å high.", "dft": "Plane-wave PAW DFT, with a cutoff of 570 eV (around which the plane waves fade out), a 2×2 mesh of k-points shifted from Γ by 0.5 and 0.5 of a step, Gaussian smearing of 0.01 eV and a dipole correction. Each gas is one molecule in a box, at the same cutoff. Structures were converged on r²SCAN+rVV10's own forces, to 0.03 eV/Å unless a doubt says otherwise, by our optimiser, in which a learned potential only chooses the next point. Each energy is then a single point with a search for lower electronic states, magnetic ones included. The values in HSE06-D3(BJ), rev-vdW-DF2, RPBE and ωB97M-V are such single points on r²SCAN+rVV10's structures, and not those methods' own minima or saddles. RPBE has no dispersion term, so can put a state that dispersion binds, as it does a large adsorbed molecule, far too high.", "search": "Paths were searched with the potential PET-MAD (PET-MAD-S 1.6, learned from r²SCAN without spin), with D3(BJ) added. From 3 choices of reacting atoms it relaxed 240 poses with the bonds half made, tried to climb from 46 of them to saddles, and drove the bonds from 78 other starts, and found 0 paths. A path, or another reaction altogether, may exist. Beside those counts, a second search from 40 new starts, with another learned potential, offered DFT no further path. The lowest product was also sought by a second search, from new starts.", "zero_point_terms": "They are harmonic, from the vibrations of 8 atoms at and around the reacting bonds, with all the others held."}, "known_errors": ["Against seven measured activation energies of eliminations from silanes, halodisilanes and germanes in the gas, r²SCAN+rVV10 with zero-point terms was off by 0.18 eV on average (8%), and missed our mark on the changes between like reactions (0.28 eV off, or about 100% of their mean size). On those molecules ωB97M-V (7%) and CCSD(T) (5%) met our marks. Taking SiF₂, SiCl₂, GeCl₂ or GeBr₂ out of a whole dimer on a perfect (100) terrace needed about twice the energy that their measured desorption temperatures imply (2.1 eV or 93% more, for an assumed prefactor of 10¹⁴ per second), which missed our mark, so a real face probably loses them by another route.", "In a random 44 steps with a whole barrier, a harder search from another seed moved that by a mean 0.04 eV (3%), and lowered no highest saddle by over 0.05 eV, but in two it found only a barrier 0.3 or 0.5 eV (5 or 48%) higher. Of eight with a partial or stray path, it lowered one by 1.05 eV (75% of those barriers' mean). Of 11 with no barrier, it gave a saddle in one. ", "Energies are electronic ones, extrapolated to no smearing, with no zero-point, thermal or entropy terms and no spin–orbit coupling. They hold for this slab and coverage, and the slab's size wasn't varied for this case.", "A surface that earlier steps prepared may not be in its lowest form. ", "The earlier steps leave the group in a pit, where its neighbours' new atoms can press on it, and its leaving relieves that strain. "], "doubts": ["The alloy is one random arrangement, with each layer half Ge and every dimer Si–Ge, whereas Ge gathers at a real face."], "reacting_bonds": {"mechanism_searched": "The reacting Si atom hands F to the Si atom below it, and leaves.", "where_the_product's_search_began": "directly", "bonds_to_form": ["Si42–F83"], "bonds_to_break": ["Si49–F83", "Si49–Si42"]}, "outcome": "No path for this step was found, so the barrier is unknown. The search ended thus: “The search with the potential found no path.” The product is the lowest that a separate search with the potential found, relaxed by DFT.", "values": [{"quantity": "barrier", "definition": "No path was found.", "eV": null}, {"quantity": "reaction energy", "definition": "The energy of the products apart less that of the surface before the step. It's negative where the step releases energy. The surface after is the lowest of 2 relaxed forms.", "eV": {"r²SCAN+rVV10": 2.66, "HSE06-D3(BJ)": 2.52, "rev-vdW-DF2": 2.09, "RPBE": 1.31, "ωB97M-V": 2.32}, "agreement": "The slab's 4 methods with dispersion agree on the sign, and span 0.57 eV, or 21% of r²SCAN+rVV10's value. RPBE, without dispersion, has the same sign as r²SCAN+rVV10.", "zero_point_term_to_add_eV": {"r²SCAN+rVV10": -0.09}}], "states": {"about": "All of these are r²SCAN+rVV10's, unless a key names another method. An atom's number is its place in the cell, and a bonded neighbour is any atom within about 1.3 times the sum of the covalent radii, which at a saddle can be a mere contact. Energies count from the surface before the step, with any arriving gas far away. Bader's charges are left out where their basins were doubtful, and on a slab with covalent bonds between like atoms, where their signs can mislead. Löwdin's are on another scale, and are too positive by the electrons that their orbitals miss, as their mean shows. A slab's gap and edges are those of the whole thin slab at its k-points, surface states and underside included, so they aren't the material's own. Those points omit Γ, so they can overstate even the slab's gap, and serve only to compare states. Where a molecule has no bound empty level, its LUMO is a state of its box. The dipole is the whole cell's, and is positive where its positive end is on top.", "in_order": [{"state": "the surface before the step", "is": "a minimum", "energy_eV": 0.0, "lengths_Å": {"Si42–F83": 3.39, "Si49–F83": 1.56, "Si49–Si42": 2.34}, "bonded_neighbours_Å": {"Si42": "Si49 2.34, Si34 2.36, Si37 2.38, Ge50 2.40", "Si49": "F83 1.56, F81 1.59, F73 1.60, Si42 2.34", "F83": "Si49 1.56"}, "loewdin_charges_e": {"Si42": -0.07, "Si49": 1.72, "F83": -0.44, "mean of all atoms": 0.04}, "gap_eV": {"r²SCAN+rVV10": 1.65, "HSE06-D3(BJ)": 2.07}, "band_edges_from_the_vacuum_eV": {"r²SCAN+rVV10": {"highest_filled": -7.17, "lowest_empty": -5.52}, "HSE06-D3(BJ)": {"highest_filled": -7.53, "lowest_empty": -5.46}}, "dipole_e_Å": -1.48}, {"state": "the surface after the step", "is": "a minimum", "lengths_Å": {"Si42–F83": 1.61}, "bonded_neighbours_Å": {"Si42": "F83 1.61, Si37 2.34, Si34 2.38, Ge50 2.39", "F83": "Si42 1.61"}, "loewdin_charges_e": {"Si42": 0.68, "F83": -0.46, "mean of all atoms": 0.04}, "gap_eV": {"r²SCAN+rVV10": 1.65, "HSE06-D3(BJ)": 2.07}, "band_edges_from_the_vacuum_eV": {"r²SCAN+rVV10": {"highest_filled": -7.18, "lowest_empty": -5.54}, "HSE06-D3(BJ)": {"highest_filled": -7.53, "lowest_empty": -5.46}}, "dipole_e_Å": -1.49}, {"state": "the leaving gas", "is": "a molecule of SiF₂", "bonded_neighbours_Å": {"Si49": "F73 1.60, F81 1.60"}, "loewdin_charges_e": {"Si49": 1.11, "mean of all atoms": 0.06}, "homo_lumo_gap_eV": {"r²SCAN+rVV10": 4.47, "HSE06-D3(BJ)": 5.39}}]}, "structures": {"about": "Positions in Å of the reacting groups and the atoms that hold them, with the vacuum along +z. The minima and saddles are r²SCAN+rVV10's. The slab is periodic in its plane, so two bonded atoms may be printed a cell apart.", "the surface before the step": "Si34 5.58 8.38 12.58; Si37 8.18 5.51 12.48; Si42 6.97 7.00 13.89; Si49 5.62 6.71 15.78; Ge50 8.88 7.86 15.07; F73 4.08 6.39 15.52; F81 5.56 8.24 16.23; F83 6.16 5.88 16.99", "the surface after the step": "Si34 5.54 8.27 12.62; Si37 8.34 5.55 12.32; Si42 7.07 6.86 13.78; Ge50 8.82 7.79 15.10; F83 6.39 5.71 14.67"}, "run_times": ["r²SCAN+rVV10 relaxation, with the learned potential PET-MAD choosing the steps, 12 runs (80 to 84 atoms): 42 to 98 s each on 16 vCPUs (AMD EPYC, Intel Xeon, Intel Xeon 6975P-C).", "r²SCAN+rVV10 single point, with a search for lower electronic states, 12 runs (80 to 84 atoms): 64 to 280 s each on 16 vCPUs (AMD EPYC, Intel Xeon).", "search for the lowest product with the learned potential PET-MAD and D3(BJ), 3 runs (82 to 84 atoms): 112 to 338 s each on 16 vCPUs (AMD EPYC, Intel Xeon).", "r²SCAN+rVV10 relaxation of a molecule in the DFT code, with the learned potential PET-MAD choosing the steps, 2 runs (2 to 3 atoms): 16 to 22 s each on 8 vCPUs (AMD EPYC).", "r²SCAN+rVV10 single point of a molecule in the DFT code, with a search for lower electronic states, 2 runs (2 to 3 atoms): 18 to 39 s each on 8 vCPUs (AMD EPYC).", "relaxations with the learned potential PET-MAD and D3(BJ) (84 atoms): 190 s on 8 vCPUs (AMD EPYC).", "search for the step's paths with the learned potential PET-MAD and D3(BJ), 2 runs (84 atoms): 4,538 to 5,677 s each on 16 vCPUs (AMD EPYC).", "starts for a second search with the learned potential PET-MAD and D3(BJ), 2 runs (84 atoms): 165 to 309 s each on 8 vCPUs (AMD EPYC).", "searches for saddles and their ends with a learned potential, and not DFT, 2 runs (84 atoms): 87 to 94 s each on one shared H100.", "first guesses at the step's saddles with the learned potential PET-MAD and D3(BJ) (84 atoms): 444 s on 16 vCPUs (AMD EPYC).", "relaxations with a learned potential, and not DFT (81 atoms): 14 s on one shared H100.", "checks of the proposed structures with the learned potential PET-MAD and D3(BJ) (84 atoms): 26 s on 8 vCPUs (AMD EPYC).", "rev-vdW-DF2 single point of a molecule in the DFT code, with a search for lower electronic states (3 atoms): 17 s on 8 vCPUs (AMD EPYC).", "RPBE single point of a molecule in the DFT code, with a search for lower electronic states (3 atoms): 8 s on 8 vCPUs (AMD EPYC).", "HSE06-D3(BJ) single point of a molecule in the DFT code, with a search for lower electronic states (3 atoms): 14 s on 8 vCPUs (AMD EPYC).", "ωB97M-V single point of a molecule in the DFT code, with a search for lower electronic states (3 atoms): 30 s on 8 vCPUs (AMD EPYC).", "rev-vdW-DF2 single point, with a search for lower electronic states, 2 runs (81 to 84 atoms): 43 to 44 s each on 16 vCPUs (AMD EPYC).", "RPBE single point, with a search for lower electronic states, 2 runs (81 to 84 atoms): 84 to 132 s each on 16 vCPUs (AMD EPYC, Intel Xeon).", "HSE06-D3(BJ) single point, with a search for lower electronic states, 2 runs (81 to 84 atoms): 18 to 19 s each on one H200.", "ωB97M-V single point, with a search for lower electronic states, 2 runs (81 to 84 atoms): 47 to 50 s each on one H200.", "r²SCAN+rVV10 force constants by finite differences in the DFT code, 2 runs (81 to 84 atoms): 395 to 663 s each on 16 vCPUs (AMD EPYC).", "r²SCAN+rVV10 force constants by finite differences in the DFT code (3 atoms): 47 s on 8 vCPUs (AMD EPYC)."]}